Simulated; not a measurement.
{"formula": "Ac2AuO2", "space_group": "I4/mmm", "property": "relaxed structure and formation energy", "method": {"name": "r²SCAN", "program": "dft", "known_error": "On oxides and halides in our tests, it missed measured formation enthalpies by 0.07 eV per atom and volumes by 1% on average."}, "notes": ["A learned potential took the relaxation's first steps, and DFT finished it. No distortion of lower symmetry was looked for, except any that an order of spins or orbitals brings, so the crystal may be unstable against one.", "The values with spin–orbit coupling rest on a further run, with no atom moved. All the others leave it out.", "The hull is built from a list of measured and predicted phases of these elements, in the same method. Most of those were relaxed by a learned potential and then loosely by DFT, which in a few left the potential's cell as it was.", "In our tests the cohesive energies of 22 transition metals missed by 0.4 eV per atom on average, and a compound carries its elements' errors in proportion.", "The states at the Fermi level are averaged over about 0.1 eV.", "The formation energy is relative to fcc Au, fcc Ac and O₂ molecules.", "Our list of phases has no other structure of this formula, so none was compared.", "Actinium has no stable isotope, so this crystal is radioactive."], "values": {"formation_energy_eV_per_atom": -2.71, "energy_above_hull_meV_per_atom": 0, "cohesive_energy_eV_per_atom": 5.94, "band_gap_eV": 0.0, "states_at_fermi_level_per_eV_per_atom": 0.34, "unenhanced_sommerfeld_coefficient_mJ_per_K2_per_mol_of_atoms": 0.79, "density_g_per_cm3": 9.63, "volume_Å3_per_atom": 23.55, "magnetic_order": "none", "formation_energy_with_spin_orbit_eV_per_atom": -2.701, "band_gap_with_spin_orbit_eV": 0.0, "states_at_fermi_level_with_spin_orbit_per_eV_per_atom": 0.35, "dimensions_of_bonding": 3, "is_polar": false, "nearest_neighbours_Å": {"Ac–O": 2.47, "Au–Ac": 3.61}, "neighbours": {"Au": "8 Ac at 3.61 Å", "Ac": "4 O at 2.47 Å, 4 Au at 3.61 Å and 9 Ac (4 at 3.94, 1 at 4.10 and 4 at 4.20 Å)", "O": "4 Ac at 2.47 Å"}, "lowest_mixture_of_other_formulas": [{"formula": "Ac2O3", "space_group": "P-3m1", "share_of_atoms": 0.667, "formation_energy_eV_per_atom": -3.6, "structure_is_from": "the Materials Project"}, {"formula": "AcAu2", "space_group": "P6/mmm", "share_of_atoms": 0.2, "formation_energy_eV_per_atom": -0.919, "structure_is_by_analogy": true}, {"formula": "AcAu", "space_group": "Cmcm", "share_of_atoms": 0.133, "formation_energy_eV_per_atom": -0.9, "structure_is_by_analogy": true}], "energy_above_that_mixture_meV_per_atom": -6}, "structure": {"cell": {"a": 4.198, "c": 13.362}, "sites": [["Au", "2a", 0, 0, 0], ["Ac", "4e", 0, 0, 0.3467], ["O", "4d", 0, 0.5, 0.25]], "relaxed_in": "r²SCAN", "before_relaxation": {"source": "a calculated one from the Alexandria database", "space_group": "I4/mmm", "cell": {"a": 4.22, "c": 13.405}, "sites": [["Au", "2a", 0, 0, 0], ["Ac", "4e", 0, 0, 0.3462], ["O", "4d", 0, 0.5, 0.25]]}}, "notes_on_the_results": {"notes": ["Through its 4 O, Ac shares edges with 4 Ac, and corners with 4 Ac (Ac–O–Ac 117°). That count leaves out Au.", "The relaxed crystal is itself among the listed phases, one from Alexandria.", "No lower state came from starting with parallel or opposed spins."]}, "run_times": {"relaxation_and_ground_state": ["The learned potential PET-MAD, first guess at the structure, which DFT may not use (5 atoms): 18 s on 4 vCPUs (AMD EPYC).", "r²SCAN single point, 9 runs: from 5 s (5 atoms, 288 k-points, light settings) to 54 s (10 atoms, 144 k-points, spin-polarised, light settings) on 4 vCPUs, summing to 3.6 min.", "r²SCAN relaxation (5 atoms, 400 k-points, 8 steps): 2.5 min on 4 vCPUs (AMD EPYC 7R43).", "r²SCAN single point with band energies (5 atoms, 400 k-points, bands at 172 k-points): 8 s on 4 vCPUs (AMD EPYC 9R45).", "r²SCAN single point with density of states (5 atoms, 147 k-points, 1,176-point k-mesh for the density of states): 20 s on 4 vCPUs (Intel Xeon Platinum 8375C).", "r²SCAN+SOC single point with density of states (5 atoms, 147 k-points, 1,176-point k-mesh for the density of states): 3.0 min on 4 vCPUs (Intel Xeon Platinum 8259CL).", "Together these used 39 vCPU-minutes."]}}